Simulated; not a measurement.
{"formula": "Rb6BrCl2F3", "space_group": "C2/m", "property": "Bader charges", "method": {"name": "r²SCAN+rVV10, with Bader's analysis of the density", "program": "our DFT code", "known_error": "In our tests on over 100 crystals, our DFT code's and VASP's mean charges of an element differed by 0.01 e in the median, and by about 0.3 e at most, in perchlorates, where our DFT code's match a calculation with all the electrons."}, "notes": ["A Bader charge is not an oxidation state: in a salt it's usually smaller, and in an alloy it also counts how the atoms share the space.", "Our own script averages the atoms' charges, and gives any maximum of the density on a bond between two like atoms of a non-metal or metalloid to those atoms.", "The remaining notes are on the crystal's structure and ground state.", "The gap of a halide in r²SCAN+rVV10 is typically 25 to 35% too narrow, by our tests."], "structure": {"cell": {"a": 18.872, "b": 4.282, "c": 8.679, "beta": 104.36}, "sites": [["Rb", "4i", 0.1583, 0, 0.6056], ["Rb", "4i", 0.1789, 0, 0.063], ["Rb", "4i", 0.4902, 0, 0.2824], ["Br", "2a", 0, 0, 0], ["Cl", "4i", 0.3335, 0, 0.6661], ["F", "2c", 0, 0, 0.5], ["F", "4i", 0.3332, 0, 0.1686]], "relaxed_in": "r²SCAN+rVV10", "starting_structure": "a calculated one from the Alexandria database"}, "values": {"mean_charges_e": {"Rb": 0.86, "Br": -0.81, "Cl": -0.84, "F": -0.89}, "mean_basin_volumes_Å3": {"Rb": 27.3, "Br": 42.6, "Cl": 37.3, "F": 19.5}}, "ground_state": {"method": "r²SCAN+rVV10", "program": "our DFT code", "energy_above_hull_meV_per_atom": 44, "magnetic_order": "none"}, "run_times": {"this_property": ["Our DFT code, r²SCAN+rVV10 single point with Bader charges (12 atoms, 135 k-points): 14 s on 16 vCPUs (Intel Xeon)."]}}